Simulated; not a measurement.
{"material": "Ir(111) on SnO₂(110) (rutile structure)", "family": "metal films on oxides and halides", "design": {"metal": "Ir(111)", "substrate": "SnO2(110)"}, "interface": "Ir(111) on SnO₂(110) (rutile structure)", "metal_structure": "fcc", "model": "A clean film on a clean face, at 0 K. It is strained to a common cell with at least six of its atoms to a layer, and never to a smaller one or a multiple of that, even where the two lattices match, so it usually meets the face at many different sites. The work of adhesion is the work to part them, or twice the metal's surface energy if that is less. The contact angle follows from it by the Young–Dupré equation.", "method": "r²SCAN+rVV10 with PAW at 450 eV, in the DFT code. The learned potential PET-MAD searched for the face's reconstruction and the film's placing, and DFT relaxed the lowest that it found, with the ceramic's lower half held and the film's outer layers rigid. There is no dipole correction. Each material's crystal and surface energy, and an insulator's band edges, were calculated once beforehand, and aren't among this design's timed runs.", "check_against_measurements": {"summary": "The work of adhesion was compared with published wetting, mostly read at second hand (Harding 1970, Ogino 1973, Li 1992, Gladkikh 2015, and others). Nearly all is of liquid drops, whose works were divided by 0.78, the median ratio of the liquids' measured tensions to the calculated surface energies. On 46 pairs, changes were 0.73 J/m² off, against 0.84 for predicting none, but changes of substrate alone were no better than predicting none, and Fe, Co and Ni on silica came out about 1 J/m² too low. So the least change is supported only for a change of metal. A single contact angle, fitted to all pairs, does better, at 0.60. Pairs that reacted in the laboratory were left out, though some are allowed here, such as Ti on MgO. The angle was not scored, and the height and the barrier are unchecked. Three pairs that were found later, on Y₂O₃ and BaTiO₃, were missed by 0.4 to 0.6 J/m², and leave those figures nearly as they are. Only 16 of the listed crystals were compared, so the rest are unchecked, as are films of Sb, Bi and compounds.", "properties": {"work of adhesion": {"bar": "missed, with an error in a change of 0.73 J/m² where at most 0.45 was allowed, and 73% of signs right where 80% were needed", "least_change_taken_as_resolved": "0.8 J/m²"}}, "failed": {"a work of adhesion's change between two substrates": "an error in a change of 0.68 J/m², against a bar of 0.45 and 0.60 for predicting no change"}}, "warnings": ["A barrier below about 1 eV may be no barrier at all, since r²SCAN's Fermi level stops near its own conduction edge, which lies up to 0.8 eV below HSE06's."], "work_of_adhesion_J_per_m2": 1.77, "work_to_part_J_per_m2": 1.77, "work_to_part_before_sides_relax_J_per_m2": 2.6, "work_to_part_by_PET_MAD_J_per_m2": 1.12, "given_back_as_sides_relax_J_per_m2": {"film": 0.1, "ceramic": 0.73}, "contact_angle_degrees": 113, "metal_surface_energy_J_per_m2": 2.91, "ceramic_surface_energy_mean_of_both_faces_J_per_m2": 1.61, "first_layer_above_highest_ceramic_atom_angstrom": 1.86, "first_layer_to_nearest_ceramic_atom": {"Ir–O": {"least_angstrom": 1.98, "mean_angstrom": 2.8, "film_atoms": 10, "film_atoms_near_the_least": 3, "near_means_within_angstrom": 0.35}, "Ir–Sn": {"least_angstrom": 2.8, "mean_angstrom": 3.35, "film_atoms": 10, "film_atoms_near_the_least": 2, "near_means_within_angstrom": 0.35}}, "in_the_top_angstrom_of_a_cell_of_the_bare_face": "1 O", "area_angstrom2": 64.4, "film_principal_strains": [0.0372, -0.025], "angle_as_laid_between_film_shortest_in_plane_bond_and_face_shortest_repeat_degrees": 14.7, "k_mesh": [4, 3, 1], "electron_barrier_with_HSE06_edges_eV": 0.26, "ceramic_HSE06_gap_on_its_mesh_eV": 2.92, "barrier_range_over_the_middle_atoms_eV": 1.35, "barrier_definition": "The bulk's HSE06 conduction edge, lined up on the electrostatic potential at the slab's middle atoms, less the slab's r²SCAN+rVV10 Fermi level. The range is the span of those atoms' line-ups. That span is between single sites of a thin, relaxed slab, and isn't the mean's error. In 173 test designs the innermost atoms alone moved the mean by at most about 0.25 eV.", "bulk_HSE06_and_r2SCAN_edges_seconds_on_16_CPUs": 33, "structure_relaxed_by_PET_MAD": {"cell_angstrom": [[-6.712, 3.197, 0.0], [-6.712, -6.395, 0.0], [0.0, 0.0, 28.786]], "elements": ["O", "O", "O", "Sn", "Sn", "Sn", "Sn", "Sn", "Sn", "O", "O", "O", "O", "O", "O", "O", "O", "O", "O", "O", "O", "Sn", "Sn", "Sn", "Sn", "Sn", "Sn", "O", "O", "O", "O", "O", "O", "O", "O", "O", "O", "O", "O", "Sn", "Sn", "Sn", "Sn", "Sn", "Sn", "O", "O", "O", "O", "O", "O", "O", "O", "O", "Ir", "Ir", "Ir", "Ir", "Ir", "Ir", "Ir", "Ir", "Ir", "Ir", "Ir", "Ir", "Ir", "Ir", "Ir", "Ir", "Ir", "Ir", "Ir", "Ir", "Ir", "Ir", "Ir", "Ir", "Ir", "Ir", "Ir", "Ir", "Ir", "Ir", "Ir", "Ir", "Ir", "Ir", "Ir", "Ir", "Ir", "Ir", "Ir", "Ir"], "positions_angstrom": [[-10.069, -3.197, 5.5], [-3.357, -0.0, 5.5], [-3.357, -3.197, 5.5], [-6.712, -3.198, 6.886], [-0.0, -0.0, 6.886], [-6.712, -0.0, 6.886], [-10.068, -1.599, 6.672], [-3.356, 1.599, 6.672], [-3.356, -1.599, 6.672], [-5.468, -4.796, 6.657], [-5.468, 1.598, 6.657], [-5.468, -1.599, 6.657], [-7.956, -1.599, 6.657], [-7.956, -4.796, 6.657], [-7.956, 1.598, 6.657], [-10.067, -3.198, 8.12], [-3.355, -0.0, 8.12], [-10.067, -0.0, 8.12], [-6.712, -3.197, 8.879], [-0.0, -0.0, 8.879], [-6.712, -0.0, 8.879], [-10.068, -3.197, 10.178], [-3.356, 0.0, 10.178], [-3.356, -3.197, 10.178], [-6.712, -1.599, 10.178], [-6.712, -4.796, 10.178], [-6.712, 1.599, 10.178], [-8.764, -1.599, 10.178], [-8.764, -4.796, 10.178], [-2.052, -1.599, 10.178], [-11.371, -1.599, 10.178], [-4.66, 1.599, 10.178], [-4.66, -1.599, 10.178], [-6.706, -3.183, 11.555], [-0.002, -0.024, 11.548], [-6.711, 0.009, 11.494], [-10.094, -3.18, 12.221], [-3.383, 0.003, 12.197], [-3.325, -3.219, 12.213], [-6.704, -3.202, 13.71], [-0.046, 0.019, 13.68], [-6.69, 0.003, 13.527], [-10.068, -1.602, 13.517], [-3.352, 1.6, 13.449], [-3.361, -1.602, 13.431], [-5.388, -4.83, 13.561], [-5.412, 1.607, 13.674], [-5.414, -1.571, 13.51], [-8.025, -1.549, 13.632], [-8.025, -4.78, 13.434], [-8.016, 1.552, 13.617], [-9.937, -3.267, 14.797], [-3.317, -0.018, 14.716], [-3.498, -3.13, 14.757], [-6.639, -3.302, 16.533], [-9.351, -3.87, 16.714], [-9.988, -6.49, 16.712], [-11.39, -2.042, 16.789], [-12.031, -4.586, 16.752], [-6.022, -0.723, 16.695], [-13.92, -2.704, 16.554], [-14.639, -5.227, 16.751], [-8.57, -1.381, 16.786], [-10.602, 0.471, 16.713], [-5.457, -2.261, 18.856], [-8.138, -2.901, 18.901], [-8.825, -5.422, 18.832], [-10.187, -0.96, 18.921], [-10.859, -3.525, 18.928], [-11.508, -6.091, 18.882], [-12.887, -1.59, 18.895], [-13.555, -4.145, 18.916], [-7.478, -0.328, 18.932], [-16.245, -4.776, 18.874], [-4.339, -1.18, 21.073], [-7.024, -1.82, 21.073], [-7.695, -4.378, 21.073], [-9.037, 0.099, 21.073], [-9.708, -2.459, 21.073], [-10.379, -5.017, 21.073], [-11.722, -0.541, 21.073], [-12.393, -3.099, 21.073], [-13.064, -5.656, 21.073], [-15.078, -3.738, 21.073], [-6.576, -3.312, 23.286], [-9.261, -3.951, 23.286], [-9.932, -6.509, 23.286], [-11.274, -2.033, 23.286], [-11.946, -4.591, 23.286], [-5.905, -0.754, 23.286], [-13.959, -2.672, 23.286], [-14.63, -5.23, 23.286], [-8.59, -1.393, 23.286], [-10.603, 0.525, 23.286]]}, "structure_relaxed_by_DFT": {"cell_angstrom": [[-6.712, 3.197, 0.0], [-6.712, -6.395, 0.0], [0.0, 0.0, 28.786]], "elements": ["O", "O", "O", "Sn", "Sn", "Sn", "Sn", "Sn", "Sn", "O", "O", "O", "O", "O", "O", "O", "O", "O", "O", "O", "O", "Sn", "Sn", "Sn", "Sn", "Sn", "Sn", "O", "O", "O", "O", "O", "O", "O", "O", "O", "O", "O", "O", "Sn", "Sn", "Sn", "Sn", "Sn", "Sn", "O", "O", "O", "O", "O", "O", "O", "O", "O", "Ir", "Ir", "Ir", "Ir", "Ir", "Ir", "Ir", "Ir", "Ir", "Ir", "Ir", "Ir", "Ir", "Ir", "Ir", "Ir", "Ir", "Ir", "Ir", "Ir", "Ir", "Ir", "Ir", "Ir", "Ir", "Ir", "Ir", "Ir", "Ir", "Ir", "Ir", "Ir", "Ir", "Ir", "Ir", "Ir", "Ir", "Ir", "Ir", "Ir"], "positions_angstrom": [[-10.069, -3.197, 5.5], [-3.357, 0.0, 5.5], [-3.357, -3.197, 5.5], [-6.712, -3.198, 6.886], [-0.0, -0.0, 6.886], [-6.712, -0.0, 6.886], [-10.068, -1.599, 6.672], [-3.356, 1.599, 6.672], [-3.356, -1.599, 6.672], [-5.468, -4.796, 6.657], [-5.468, 1.598, 6.657], [-5.468, -1.599, 6.657], [-7.956, -1.599, 6.657], [-7.956, -4.796, 6.657], [-7.956, 1.598, 6.657], [-10.067, -3.198, 8.12], [-3.355, -0.0, 8.12], [-10.067, -0.0, 8.12], [-6.712, -3.197, 8.879], [-0.0, 0.0, 8.879], [-6.712, 0.0, 8.879], [-10.068, -3.197, 10.178], [-3.356, 0.0, 10.178], [-3.356, -3.197, 10.178], [-6.712, -1.599, 10.178], [-6.712, -4.796, 10.178], [-6.712, 1.599, 10.178], [-8.764, -1.599, 10.178], [-8.764, -4.796, 10.178], [-2.052, -1.599, 10.178], [-11.371, -1.599, 10.178], [-4.66, 1.599, 10.178], [-4.66, -1.599, 10.178], [-6.71, -3.187, 11.526], [-0.003, -0.024, 11.529], [-6.716, 0.013, 11.503], [-10.1, -3.179, 12.202], [-3.382, 0.006, 12.176], [-3.32, -3.223, 12.192], [-6.704, -3.207, 13.723], [-0.06, 0.021, 13.679], [-6.688, -0.007, 13.573], [-10.074, -1.602, 13.495], [-3.355, 1.602, 13.428], [-3.371, -1.603, 13.402], [-5.386, -4.84, 13.558], [-5.41, 1.615, 13.69], [-5.415, -1.586, 13.449], [-8.042, -1.558, 13.645], [-8.035, -4.776, 13.405], [-8.028, 1.55, 13.62], [-9.965, -3.262, 14.772], [-3.326, -0.018, 14.671], [-3.507, -3.128, 14.717], [-6.63, -3.301, 16.518], [-9.335, -3.878, 16.652], [-9.978, -6.49, 16.65], [-11.373, -2.042, 16.692], [-12.014, -4.587, 16.66], [-6.008, -0.723, 16.594], [-13.93, -2.699, 16.518], [-14.638, -5.222, 16.653], [-8.555, -1.371, 16.686], [-10.613, 0.485, 16.65], [-5.445, -2.249, 18.765], [-8.136, -2.89, 18.814], [-8.814, -5.424, 18.754], [-10.163, -0.966, 18.819], [-10.836, -3.521, 18.822], [-11.498, -6.082, 18.788], [-12.863, -1.581, 18.802], [-13.526, -4.14, 18.824], [-7.475, -0.314, 18.831], [-16.217, -4.787, 18.782], [-4.315, -1.177, 20.982], [-7.0, -1.816, 20.982], [-7.671, -4.374, 20.982], [-9.013, 0.102, 20.982], [-9.684, -2.456, 20.982], [-10.355, -5.014, 20.982], [-11.698, -0.537, 20.982], [-12.369, -3.095, 20.982], [-13.04, -5.653, 20.982], [-15.054, -3.735, 20.982], [-6.552, -3.308, 23.196], [-9.237, -3.948, 23.196], [-9.908, -6.506, 23.196], [-11.25, -2.029, 23.196], [-11.922, -4.587, 23.196], [-5.881, -0.75, 23.196], [-13.935, -2.669, 23.196], [-14.606, -5.227, 23.196], [-8.566, -1.39, 23.196], [-10.579, 0.529, 23.196]]}, "run_times": ["search of a film's placings with PET-MAD (94 atoms): 52 s on 16 vCPUs (AMD EPYC).", "r²SCAN+rVV10 relaxation of a slab, 5 runs (40 to 94 atoms): 30 to 380 s each on 16 vCPUs (AMD EPYC, Intel Xeon).", "r²SCAN+rVV10 levels of a slab (94 atoms): 71 s on 16 vCPUs (AMD EPYC)."]}